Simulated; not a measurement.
{"formula": "KSrNb2O6F", "space_group": "Immm", "property": "quasiparticle band gap", "method": {"name": "G₀W₀ from r²SCAN, without phonons or spin–orbit coupling, but for the values that name the coupling", "program": "dft", "known_error": "In our tests on 47 oxides of early transition metals, G₀W₀ from r²SCAN was nearly always too wide: by 0.3 eV on average against ten band gaps, and by 1.2 against 37 edges of absorption. With Ti, V or Cr that is probably partly because our basis is incomplete."}, "notes": ["For the gap with spin–orbit coupling, each band edge is moved as the coupling moves it in r²SCAN.", "Excitons absorb light below this gap: by some tens of meV in a covalent semiconductor, by up to several tenths of an eV in an oxide, and by 1 to 4 eV where molecular ions or separate groups, such as NO₂⁻ or VO₄³⁻, hold them.", "The DFT code gives the quasiparticle levels, and our own scripts extrapolate them in plane waves and k-points and interpolate them onto a denser mesh of k-points.", "Coordinates of k are in the reciprocal axes of the conventional cell."], "caution": "Some of these results are doubtful; see the notes after them.", "values": {"band_gap_eV": 3.92, "gap_type": "indirect", "valence_top_at": "zone-boundary point k = (0.5, 0, 0.5)", "conduction_bottom_at": "zone-boundary point k = (0, 0, 1)", "least_direct_gap_eV": 4.78, "least_direct_gap_at": "Γ", "numerical_error_eV": 0.1, "quasiparticle_weight_at_valence_top": 0.75, "quasiparticle_weight_at_conduction_bottom": 0.8, "gap_between_the_same_states_in_r²SCAN_eV": 2.41, "gap_between_the_same_states_with_bare_exchange_eV": 12.9, "band_gap_with_spin_orbit_eV": 3.92, "least_direct_gap_with_spin_orbit_eV": 4.76}, "structure": {"cell": {"a": 3.861, "b": 7.682, "c": 22.413}, "sites": [["K", "4i", 0, 0, 0.2351], ["Sr", "2a", 0, 0, 0], ["Sr", "2d", 0.5, 0, 0.5], ["Nb", "8l", 0, 0.2529, 0.3929], ["O", "4i", 0, 0, 0.4091], ["O", "4j", 0.5, 0, 0.0794], ["O", "8l", 0, 0.248, 0.0847], ["O", "8l", 0, 0.2743, 0.3146], ["F", "4h", 0, 0.2321, 0.5]], "relaxed_in": "r²SCAN", "starting_structure": "a measured one from the Crystallography Open Database"}, "ground_state": {"method": "r²SCAN", "program": "dft", "energy_above_hull_meV_per_atom": 1, "band_gap_eV": 2.41, "magnetic_order": "none"}, "notes_on_the_results": {"notes": ["In r²SCAN the conduction-band bottom is at Γ, where G₀W₀'s band is too near its own bottom to tell which is lower.", "On 15 k-points, with the screening and the empty bands cut off at 100 eV, G₀W₀'s gap is an unconverged 3.67 eV. Extrapolating the mesh, from 9 and 15 points, changes that by −0.06 eV. Extrapolating the basis, by runs with harder PAW files and cutoffs of up to 260 eV on a coarser mesh, and by a remainder that is fitted to higher cutoffs in small cells, changes it by +0.30 eV. An edge lies between the mesh's points, where the correction is interpolated. The numerical error is about ±0.10 eV, mostly from the basis.", "Spin–orbit coupling changes r²SCAN's gap by under 0.02 eV."]}, "run_times": {"this_property": ["G₀W₀@r²SCAN quasiparticle energies with their ground state, 3 runs (22 atoms): from 54 s (4 k-points, 843 bands, 100 eV screening cutoff) to 2.5 min (4 k-points, 900 bands, 105 eV screening cutoff) on 4 vCPUs (Intel Xeon), summing to 5.0 min.", "G₀W₀@r²SCAN quasiparticle energies with their ground state, 2 runs (22 atoms): 37 s (15 k-points, 843 bands, 100 eV screening cutoff) and 81 s (4 k-points, 1,688 bands, 165 eV screening cutoff) on 16 vCPUs (Intel Xeon).", "G₀W₀@r²SCAN quasiparticle energies with their ground state (22 atoms, 4 k-points, 3,252 bands, 260 eV screening cutoff): 2.8 min on 60 vCPUs (Intel Xeon).", "r²SCAN single point with band energies (22 atoms, 36 k-points, bands at 7 k-points): 21 s on 4 vCPUs (Intel Xeon).", "r²SCAN+SOC single point with band energies (22 atoms, 36 k-points, with a search for the band edges over many further k-points): 25 s on 16 vCPUs (Intel Xeon).", "Together these used 3.8 vCPU-hours."]}}